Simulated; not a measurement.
{"formula": "C15H10Br2O", "space_group": "P-1", "property": "spin–orbit splittings at the band edges", "method": {"name": "r²SCAN with spin–orbit coupling", "program": "dft", "known_error": "In our tests on 11 semiconductors with no atom heavier than tellurium, r²SCAN's split-off energies were typically 5% under the measured ones (in Carrier and Wei, arXiv:cond-mat/0403409), while its gaps are usually too narrow, and its spin splittings have had only one test against measurement (Sakano et al., arXiv:1205.3005)."}, "notes": ["The bands, and so the gap, were made self-consistent with spin–orbit coupling, with no atom moved.", "The crystal has an inversion, which with time reversal keeps every level twofold, so no band's spins are split.", "Coordinates of k are in the reciprocal axes of the conventional cell.", "The remaining notes are on the crystal's structure and ground state.", "In a crystal of molecules, the gap in r²SCAN+rVV10 was typically 35 to 45% narrower than by G₀W₀ in our tests."], "values": {"r²SCAN_gap_without_the_coupling_eV": 4.01, "r²SCAN_gap_with_the_coupling_eV": 4.0, "valence_top_at": "near k = (0.08, 0.17, −0.54)", "conduction_bottom_at": "near k = (0.48, −0.29, 0.13)", "valence_spin_splitting_meV": 0, "valence_spin_splitting_coefficient_α_eV_Å": 0, "conduction_spin_splitting_meV": 0, "conduction_spin_splitting_coefficient_α_eV_Å": 0}, "structure": {"cell": {"a": 5.705, "b": 11.127, "c": 11.67, "alpha": 114.62, "beta": 99.97, "gamma": 99.11}, "sites": [["C", "2i", 0.0118, 0.4705, 0.3041], ["C", "2i", 0.0172, 0.1654, 0.3487], ["C", "2i", 0.0327, 0.4195, 0.6505], ["C", "2i", 0.0839, 0.2848, 0.5965], ["C", "2i", 0.1031, 0.1399, 0.2381], ["C", "2i", 0.1668, 0.2595, 0.4721], ["C", "2i", 0.2899, 0.2752, 0.6935], ["C", "2i", 0.3152, 0.7507, 0.151], ["C", "2i", 0.3392, 0.2103, 0.2535], ["C", "2i", 0.3333, 0.147, 0.663], ["C", "2i", 0.3577, 0.6226, 0.1178], ["C", "2i", 0.4005, 0.3311, 0.4841], ["C", "2i", 0.4436, 0.3896, 0.8036], ["C", "2i", 0.4697, 0.8671, 0.2593], ["C", "2i", 0.4892, 0.3073, 0.3755], ["H", "2i", -0.0129, 0.066, 0.1422], ["H", "2i", 0.0497, 0.3726, 0.2639], ["H", "2i", 0.1661, 0.889, 0.6621], ["H", "2i", 0.2019, 0.7993, 0.3658], ["H", "2i", 0.2158, 0.0571, 0.577], ["H", "2i", 0.2366, 0.5328, 0.0333], ["H", "2i", 0.3277, 0.6374, 0.6138], ["H", "2i", 0.4121, 0.49, 0.8278], ["H", "2i", 0.4328, 0.9664, 0.2842], ["H", "2i", 0.5191, 0.4046, 0.5796], ["O", "2i", 0.1352, 0.8198, 0.4407], ["Br", "2i", 0.033, 0.7678, 0.0513], ["Br", "2i", 0.4657, 0.172, 0.1051]], "relaxed_in": "r²SCAN+rVV10", "starting_structure": "a measured one from the Crystallography Open Database"}, "ground_state": {"method": "r²SCAN+rVV10", "program": "dft", "energy_above_hull_meV_per_atom": 289, "magnetic_order": "none"}, "notes_on_the_results": {"notes": ["Without the coupling, neither edge is a threefold level that lies clear of the other bands, so no split-off energy is given.", "The remaining notes are on the crystal's structure and ground state.", "Its volume ends 5% smaller than in the measured structure from which it began. The calculation leaves out thermal and zero-point expansion."]}, "run_times": {"this_property": ["r²SCAN single point, 2 runs (56 atoms): 7 s (16 k-points) and 26 s (72 k-points) on 16 vCPUs.", "r²SCAN single point with band energies, 3 runs (56 atoms, 16 k-points): from 14 s (bands at 82 k-points) to 18 s (bands at 66 k-points) on 16 vCPUs (AMD EPYC), summing to 46 s.", "r²SCAN+SOC single point with band energies (56 atoms, 16 k-points, with a search for the band edges over many further k-points): 18 s on 16 vCPUs (AMD EPYC).", "Together these used 26 vCPU-minutes."]}}